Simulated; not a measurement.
{"formula": "KNaOsCl6", "space_group": "P312", "property": "Bader charges", "method": {"name": "r²SCAN+rVV10, with Bader's analysis of the density", "program": "our DFT code", "known_error": "In our tests on over 100 crystals, our DFT code's and VASP's mean charges of an element differed by 0.01 e in the median, and by about 0.3 e at most, in perchlorates, where our DFT code's match a calculation with all the electrons."}, "notes": ["A Bader charge is not an oxidation state: in a salt it's usually smaller, and in an alloy it also counts how the atoms share the space.", "Our own script averages the atoms' charges, and gives any maximum of the density on a bond between two like atoms of a non-metal or metalloid to those atoms.", "The values leave out spin–orbit coupling.", "The remaining notes are on the crystal's structure and ground state.", "Without a U, the gap in r²SCAN+rVV10 of a compound with moments on an open d shell can be several times too narrow.", "The magnetic orders were compared without spin–orbit coupling, which is strong on Os, and can change which is lowest.", "r²SCAN+rVV10 can choose the wrong magnetic order, or give one to a crystal that really has none."], "caution": "The crystal's structure or ground state is in some doubt; see the notes after the results.", "values": {"mean_charges_e": {"K": 0.87, "Na": 0.88, "Os": 1.55, "Cl": -0.55}, "mean_basin_volumes_Å3": {"K": 21.6, "Na": 9.0, "Os": 13.8, "Cl": 32.7}}, "structure": {"cell": {"a": 6.722, "c": 6.386}, "sites": [["K", "1a", 0, 0, 0], ["Na", "1d", "1/3", "2/3", 0.5], ["Os", "1f", "2/3", "1/3", 0.5], ["Cl", "6l", 0.3881, 0.0455, 0.7132]], "relaxed_in": "r²SCAN+rVV10", "starting_structure": "a calculated one from the Alexandria database"}, "ground_state": {"method": "r²SCAN+rVV10", "program": "our DFT code", "energy_above_hull_meV_per_atom": 59, "magnetic_order": "antiferromagnetic"}, "notes_on_the_results": {"notes": ["The basins leave out 4% of the cell, where the density is under 0.001 electrons per bohr³.", "The remaining notes are on the crystal's structure and ground state.", "In its magnetic order, a distortion strains the crystal by up to 0.8% and shifts atoms by up to 0.06 Å, which is averaged out in the structure that is given.", "By the formula's charges, its Os has four 5d electrons, and in an octahedron spin–orbit coupling usually leaves such an ion with no moment (J = 0). So the real crystal may well have no moments on Os, and no order of them. In our tests K₂OsBr₆ and Ba₂YIrO₆ kept their moments even with the coupling, though both are really non-magnetic (Warzanowski et al., doi:10.1103/PhysRevB.108.125120, 2023; and Hammerath et al., arXiv:1707.06027, 2017)."]}, "run_times": {"this_property": ["Our DFT code, r²SCAN+rVV10 single point with Bader charges (18 atoms, 90 k-points, spin-polarised): 69 s on 16 vCPUs (Intel Xeon)."]}}